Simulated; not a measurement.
{"formula": "K3Na(SeO3)2", "space_group": "P-3m1", "property": "elastic stiffness", "method": {"name": "r²SCAN, from the stresses under strains of about 1% with the atoms relaxed, at 0 K", "program": "dft", "known_error": "In our tests of r²SCAN on semiconductors and insulators without moments, the bulk modulus was typically 6% from the measured one (167 crystals), and the shear modulus 4%, mostly too high (57)."}, "notes": ["The constants are the independent ones, in Voigt's notation, with x along a and y in the plane of a and b.", "The first three moduli are a polycrystal's, as Hill's means of Reuss's and Voigt's bounds, and they give the sound speeds and the Debye temperature. The hydrostatic bulk modulus is a single crystal's, in the limit of zero pressure. The minimum conductivity is Cahill's estimate of what vibrations alone would carry in the same solid fully disordered, at high temperature, and isn't the crystal's.", "An elastically stable crystal can still have unstable vibrations.", "The remaining notes are on the crystal's structure and ground state.", "The gap in r²SCAN is typically 20 to 30% too narrow, by our tests."], "values": {"bulk_modulus_GPa": 33.3, "shear_modulus_GPa": 16.2, "young_modulus_GPa": 41.8, "poisson_ratio": 0.29, "elastically_stable": true, "elastic_constants_GPa": {"C11": 68.2, "C12": 24.4, "C13": 17.7, "C33": 49.3, "C44": 11.0, "C14": 1.6}, "density_g_per_cm3": 3.12, "hydrostatic_bulk_modulus_GPa": 32.7, "bulk_modulus_bounds_GPa": [32.7, 33.9], "shear_modulus_bounds_GPa": [15.2, 17.2], "universal_anisotropy_index": 0.68, "bulk_over_shear_modulus": 2.06, "young_moduli_along_x_y_z_GPa": [56.2, 56.2, 42.5], "linear_compressibilities_along_x_y_z_per_TPa": [8.02, 8.02, 14.5], "longitudinal_sound_speed_km_per_s": 4.19, "transverse_sound_speed_km_per_s": 2.28, "mean_sound_speed_km_per_s": 2.54, "debye_temperature_K": 292, "minimum_lattice_thermal_conductivity_W_per_m_K": 0.72}, "structure": {"cell": {"a": 5.908, "c": 6.939}, "sites": [["K", "1a", 0, 0, 0], ["K", "2d", "1/3", "2/3", 0.3527], ["Na", "1b", 0, 0, 0.5], ["Se", "2d", "1/3", "2/3", 0.8188], ["O", "6i", 0.1838, 0.8162, 0.7147]], "relaxed_in": "r²SCAN", "starting_structure": "a calculated one, made by putting other elements into a structure from the Materials Project or the Crystallography Open Database and relaxing it with the learned potential PET-OMat"}, "ground_state": {"method": "r²SCAN", "program": "dft", "energy_above_hull_meV_per_atom": 1, "magnetic_order": "none"}, "notes_on_the_results": {"notes": ["The remaining notes are on the crystal's structure and ground state.", "The crystal's relaxation began in space group P-3 with 12 atoms in the primitive cell, and ended within 0.03 Å of the higher symmetry of space group P-3m1."]}, "run_times": {"this_property": ["r²SCAN relaxation in a fixed cell for the elastic constants, 5 runs (12 atoms, 5×5×5 k-mesh): from 4 s (1 step) to 1.8 min (5 steps) on 16 vCPUs (Intel Xeon), summing to 3.3 min."]}}